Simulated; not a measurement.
{"formula": "LaRh3BAs", "space_group": "Cmcm", "property": "band gap", "method": {"name": "HSE06, without phonons or spin–orbit coupling", "program": "dft", "known_error": "In our tests HSE06 closed several narrow gaps, of up to 0.3 eV, and an optical one of 0.75 eV. A zero can also be false where the real crystal has a lower symmetry."}, "structure": {"cell": {"a": 5.73, "b": 12.192, "c": 5.819}, "sites": [["La", "4c", 0, 0.2414, 0.25], ["Rh", "4c", 0, 0.6877, 0.25], ["Rh", "8e", 0.2514, 0, 0], ["B", "4c", 0, 0.519, 0.25], ["As", "4c", 0, 0.8827, 0.25]], "relaxed_in": "r²SCAN", "starting_structure": "a calculated one from the Alexandria database"}, "values": {"band_gap_eV": 0.0}, "ground_state": {"method": "r²SCAN", "program": "dft", "energy_above_hull_meV_per_atom": 70, "band_gap_eV": 0.0, "magnetic_order": "none"}, "run_times": {"this_property": ["HSE06 single point with band energies (12 atoms, 90 k-points, bands at 9 k-points): 42 s on 16 vCPUs (AMD EPYC)."]}}